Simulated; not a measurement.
{"fragment": "Si2Cl6", "formula": "Si2Cl6", "covered_by": "Si*, 18 in the cell, or 16.1 a nm²", "face": "CoSi₂(111)", "about": "Part of a network of reactions for the thermal atomic layer deposition of CoSi2 on itself. The slab was cut from the crystal at rev-vdW-DF2's lattice (a = 5.349 Å), and is 10.7 Å thick, with its lowest 50% of atoms held and Si outermost. In rev-vdW-DF2 it had the lowest surface energy of 18 endings of 9 low-index faces that aren't polar, each in its smallest cell, at chemical potentials midway between those of the film's equilibria with its two neighbouring solids. In rev-vdW-DF2's tests of this slab with Cl, CO and an adatom, a finer k-mesh than the energies' moved an energy of adsorption by up to 0.02 eV (1.6%), a wider cell (where the site was the same) by 0.01 eV (1.2%), and more held layers by 0.09 eV (7.5%), where the percentages are of those energies' mean size.", "method": "Plane-wave PAW DFT in our DFT code. rev-vdW-DF2 made the structures and vibrations, from starts that learned potentials proposed, and r²SCAN+rVV10, optB88-vdW and RPBE are single points on those structures. optB88-vdW is close kin to rev-vdW-DF2, so their agreement shows little. RPBE has no dispersion, so it binds large fragments too weakly, to the slab and to each other. A star marks what is adsorbed. Energies are electronic, with no zero-point energy unless they say so. PET-MAD ran with D3 dispersion. The slab is Co36Si72, with its lowest 54 atoms held, in a cell of 1.12 nm² by 32.5 Å, with a dipole correction. Its k-mesh is 2×2 shifted for structures and 3×3 shifted for energies, which are extrapolated from a Gaussian smearing of 0.2 eV. Each energy had a search for lower electronic states. rev-vdW-DF2's also tested for a magnet, and the other methods have spin only where it found one. In a bond or a structure the slab's atoms are marked (s) and the layer's (l), and z is from the slab's highest atom under the layer alone. Atoms count as bonded within 1.22 times the sum of their covalent radii plus 0.1 Å, and hollows of different stacking aren't told apart. Wavenumbers are with the slab held still, so by the reduced mass the stretch of a bond to one of its atoms is too low, by up to about half where that atom is much the lighter. The layer is held still too, so the stretch of a heavy atom's bond to one of its light atoms can be several times too low. The layer serves as the surface. Its atoms stay near their places in the lowest arrangement found in which all touch the slab, and none of the slab's moves by over about 1.8 Å. Each energy is taken against that layer alone. Whatever the equation names is added to the whole layer. Whether such a layer would form, or last at a process's temperature, isn't tested here.", "the_layer_alone_in_rev-vdW-DF2": {"copies_by_their_bonds": {"Si to 1 Si": 9, "Si to 1 Co and 3 Si": 9}, "contacts_of_bonding_length_between_copies": {"Si–Si": 27}}, "known_errors": ["Against 9 binding energies of H, O and small molecules on Ru, Rh and Ir, derived from measurements, the mean absolute error was 0.33 eV (29% of the mean size) in rev-vdW-DF2, 0.49 (43%) in r²SCAN+rVV10, 0.33 (29%) in optB88-vdW and 0.29 (25%) in RPBE. In rev-vdW-DF2, all of them were too strong. RPBE's error is mostly that of NH₃ and two alkanes, which it binds too weakly or not at all. In rev-vdW-DF2, 7 differences between them of over 0.2 eV (0.61 on average) were 25% off, and 100% had the right sign. So rev-vdW-DF2 missed our pass mark (0.2 eV and 25%, with differences under 50% off and 85% right in sign). Trends between faces are barely tested. No measured case had a halogen, a precursor or a large ligand, or was on Mo or a compound.", "That check is of clean faces. Among spectators only two values were checked, water's binding among O on Ru and CO's barrier to burning among O on Rh (with 0.44 of a layer, against the measured 0.5), and the mean absolute error was 0.18 eV (20% of the mean size) in rev-vdW-DF2, 0.33 (37%) in r²SCAN+rVV10, 0.18 (21%) in optB88-vdW and 0.27 (30%) in RPBE. These are too few for a pass.", "A lower arrangement may exist. A fragment that is no step's reactant has seldom had such a start.", "Of 161 random states and tops on covered faces, a search twice as long from another seed found one lower by over 0.1 eV for 29 (18%), by 1.12 eV at most, and only a higher one for 25. It found one for 1 of the 2 that had none.", "In 14 random cases with no spin in the narrower cells, VASP's r²SCAN+rVV10 gave the saddles' heights over their two ends within 0.008 eV of this program's on average (1.0% of their mean size), and 0.04 eV at worst."], "search": "The learned potential PET-MAD relaxed 112 starts, and then 96 changes to the lowest. The starts brought the free molecule down onto the layer, so a lower form may lie behind a barrier. Another learned potential relaxed the lowest again, with more starts. DFT relaxed 4 of the proposed structures.", "reaction": "Si2Cl6(g) → Si2Cl6*", "its_energy_eV": {"covered": {"rev-vdW-DF2": -0.48, "r²SCAN+rVV10": -0.49, "optB88-vdW": -0.63, "RPBE": 0.4, "range": "1.03 eV, 206% of their mean size (0.15 eV without RPBE)", "signs": "differ, but only by RPBE's"}, "clean": {"rev-vdW-DF2": -0.49, "r²SCAN+rVV10": -0.51, "optB88-vdW": -0.65, "RPBE": 0.37}}, "rise_from_the_clean_face_eV": {"rev-vdW-DF2": 0.02, "r²SCAN+rVV10": 0.02, "optB88-vdW": 0.02, "RPBE": 0.03, "range": "0.01 eV, of values near zero (0.00 eV without RPBE)", "signs": "too near zero to tell"}, "in_rev-vdW-DF2": {"bonded": "no bond to the slab", "bonded_on_the_clean_face": "no bond to the slab", "bonds_to_the_slab_Å": "none, and the nearest contact is 3.61 Å", "own_bonds_Å": {"Cl1–Si2": 2.05, "Si2–Cl3": 2.05, "Si2–Cl4": 2.05, "Si2–Si5": 2.37, "Si5–Cl6": 2.05, "Si5–Cl7": 2.05, "Si5–Cl8": 2.05}, "bader_charge_e": -0.08, "bader_charges_e": {"Cl1": -0.73, "Si2": 2.14, "Cl3": -0.73, "Cl4": -0.71, "Si5": 2.14, "Cl6": -0.72, "Cl7": -0.73, "Cl8": -0.73}, "work_function_eV": {"the_layer_alone": 5.13, "with_it": 5.01}, "wavenumbers_cm-1": "9 14 17 19 27 27 32 78 79 113 113 128 162 165 195 198 224 324 428 557 560 563 580 582", "structure_Å": "Cl1 0.00 0.00 5.86; Si2 0.71 1.68 6.81; Cl3 0.00 3.34 5.84; Cl4 0.02 1.69 8.74; Si5 3.08 1.67 6.80; Cl6 3.76 1.68 8.73; Cl7 3.78 0.00 5.85; Cl8 3.78 3.34 5.84"}, "run_times": ["a search for a fragment's layers with the learned potential PET-MAD (134 atoms): 4,875 s on 16 vCPUs (AMD EPYC).", "anneals by molecular dynamics, and relaxations with a learned potential, and not DFT (126 atoms): 145 s on one shared H100.", "relaxations with a learned potential, and not DFT, 2 runs (126 to 134 atoms): 2 to 14 s each on one shared H100.", "rev-vdW-DF2 relaxation of a slab in our DFT code, 6 runs (126 to 134 atoms): 55 to 596 s each on 16 vCPUs (AMD EPYC, Intel Xeon).", "rev-vdW-DF2 single point on a slab in our DFT code, with a search for lower electronic states, 4 runs (126 to 134 atoms): 41 to 482 s each on 16 vCPUs (AMD EPYC).", "a search for a fragment's poses with the learned potential PET-MAD (134 atoms): 692 s on 16 vCPUs (AMD EPYC).", "r²SCAN+rVV10 single point on a slab in our DFT code, with a search for lower electronic states, 2 runs (126 to 134 atoms): 219 to 258 s each on 16 vCPUs (AMD EPYC).", "optB88-vdW single point on a slab in our DFT code, with a search for lower electronic states, 2 runs (126 to 134 atoms): 83 to 149 s each on 16 vCPUs (AMD EPYC, Intel Xeon).", "RPBE single point on a slab in our DFT code, with a search for lower electronic states, 2 runs (126 to 134 atoms): 68 s each on 16 vCPUs (AMD EPYC, Intel Xeon).", "rev-vdW-DF2 force constants of an adsorbate by finite differences in our DFT code, 2 runs (134 atoms): 1,136 to 1,446 s each on 16 vCPUs (Intel Xeon)."]}